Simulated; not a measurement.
{"series": "Cl atoms in place of O in amorphous In–Ga oxide (In:Ga = 2:1)", "what_changes": "the site, named by the metals about the O that was taken out", "about": "These values are gathered from the members' own records, and the series may have further members that aren't given here. A pair of members is compared in the methods that have both. The methods disagree on it if two put it in opposite orders, each by more than any stated margin, and it's otherwise too close to tell if one is within that margin. Signs are counted likewise. A percentage is null where the mean size is within the margin. Agreement between methods doesn't show that they're right.", "quantities": [{"quantity": "the formation energy at charge +1, in eV"}, {"quantity": "the level (+1/−1) from the conduction edge, in eV", "methods_and_checks": ["Plane-wave PAW DFT in our DFT code, in periodic amorphous cells of about 72 metal atoms that a learned potential quenched and r²SCAN relaxed. r²SCAN found the structures, and the hybrids are single points there. DD-PBE0 has 1/ε∞ of exact exchange, and HISS is a double range-separated hybrid. Each site is an O that was chosen at random, apart from its cell's others. \"HSE06, relaxed\" is no single point, but has each structure converged again in HSE06. At each charge DFT relaxed starting structures about the site. Where a first round of those gave a form of the wanted sort, with an even number of electrons, a learned potential proposed more. The lowest form of that sort was taken, which needn't be the lowest in the cell. Where hops were searched, it then settled, step by step, into any lower minimum that it reaches with its charge kept, either over less than 0.2 eV or, if that minimum is no hop away, by a way no higher than its lowest hop. The film wasn't annealed about it. At +1 it's the ion Cl⁻ at the chosen O's site, or within 2.5 Å of it. At −1, r²SCAN searched for a form that traps two further electrons on metals, of which one lies within 4.2 Å of that site or of the ion. Where there is none, or the level (+1/−1) lies over the conduction edge, it's a shallow donor as far as this search shows, and any such trap is at most metastable. Its starts had the ion at or beside its site, so that form and level are for an ion that has had no time to diffuse away. Parting into a neutral vacancy and a distant ion is often lower, and is estimated apart, where both were calculated. That adds the vacancy's formation energy to that of the added ion that is its cell's lowest in r²SCAN, with no interaction or barrier. Charge 0 wasn't searched, since all three traps of one electron that we tested gave it to the band in a larger cell. A formation energy has the Fermi level at the same method's conduction edge, counts Cl from ½Cl₂ and O from ½O₂ at rest, and has Kumagai and Oba's correction for a charge's images. A level (q/q′) is the Fermi level at which those charges' lowest forms tie. Unless they say otherwise, levels are counted from the same method's conduction edge in the perfect cell, with its atoms at rest, so a positive one is in the band. The valence edge is that cell's highest filled level, and a level under it means that the holes would rather be in the band. Two charges' forms may lie at different places, and what is calculated from both then includes the energy of that move. A site that has no such form, as one that traps nothing, has no value. At 30 sites of ten such defects in three compositions, r²SCAN's search was repeated with up to twice the starts and other random shakes. Of their 55 forms, 51 kept their energy within 0.05 eV. The other four differed by 0.3 to 0.5 eV (20 to 35% of r²SCAN's mean gap), two each way, so a search can miss a lower form. The two that fell were among the five traps beside F or Cl, so the level (+1/−1) may well be too high, there by 0.15 eV. In cells four times as large, relaxed again in r²SCAN at the lower cutoff and with no new search, 55 formation energies moved by 0.13 eV, and 39 levels by 0.12 (root mean squares; both about 9% of that gap). Those of charged added O, of two holes and of two trapped electrons moved by up to 0.5. At the same structures, 16 r²SCAN levels differed in VASP by 0.04 eV, and 47 formation energies by 0.08 (root mean squares; 3 and 6% of that gap). At 15 sites this defect's formation energy at +1 was higher there, by 0.13 eV (9%) on average, for a reason that we haven't traced. From each method's conduction edge, 27 two-electron levels of added O, and of N, F or Cl in an O's place, lay on average 0.60 eV higher in r²SCAN than in the RPA with G₀W₀'s edge, and 0.42 higher in HSE06 (20 and 14% of G₀W₀'s gap). DD-PBE0's and HISS's differed from the RPA's by 2 and 4% of it (root mean squares). No energy or level of this defect in an amorphous film was compared with a measurement, so those and their trends with composition are unchecked. In crystals, the enthalpies of making ZnCl₂, GaCl₃ and InCl₃ from their metals' oxides and Cl₂, with O₂ given off, were compared with measured ones, at 298 K and with r²SCAN's harmonic modes. HSE06's were 0.06 eV off for each Cl (a root mean square; 25% of these small enthalpies), within our bar of 0.2 eV, r²SCAN's 28%, DD-PBE0's 24% and HISS's 9%. HSE06's changes between metals were off by 12% of the measured changes, within our bar of 50%. None has dispersion, which would lower these open crystals, so errors may cancel there. HSE06's gap of amorphous InGaZnO₄ is 21% under measured ones, and DD-PBE0's and HISS's are 8 to 9% over."], "members": [{"member": "cell 1, site 134 (In3Ga)", "note": "r²SCAN found no trap at it."}, {"member": "cell 2, site 149 (In4)", "r²SCAN": 1.01, "HSE06": 0.81, "DD-PBE0": 0.47, "HISS": 0.47, "HSE06, relaxed": 0.73}, {"member": "cell 3, site 81 (In2Ga2)", "note": "A form of it settled lower while its hops were searched. One of its forms is shallow in r²SCAN.", "HSE06": 0.88, "DD-PBE0": 0.55, "HISS": 0.65, "HSE06, relaxed": 0.84}, {"member": "cell 4, site 80 (In2Ga)", "note": "One of its forms is shallow in r²SCAN.", "DD-PBE0": 1.24, "HISS": 1.24, "HSE06, relaxed": 1.49}, {"member": "cell 5, site 160 (InGa2)", "note": "One of its forms is shallow in r²SCAN.", "HSE06": 0.78, "DD-PBE0": 0.45, "HISS": 0.51, "HSE06, relaxed": 0.77}, {"member": "cell 6, site 78 (In4)", "note": "A form of it settled lower while its hops were searched. One of its forms is shallow in r²SCAN.", "HSE06": 1.28, "HISS": 1.06, "HSE06, relaxed": 1.26}, {"member": "cell 7, site 164 (InGa2)", "note": "A form of it settled lower while its hops were searched.", "r²SCAN": 1.53, "HSE06": 1.12, "DD-PBE0": 0.77, "HISS": 0.49, "HSE06, relaxed": 1.08}, {"member": "cell 8, site 99 (In2Ga2)", "note": "One of its forms is shallow in r²SCAN.", "HSE06": 0.88, "DD-PBE0": 0.55, "HISS": 0.64, "HSE06, relaxed": 0.82}]}, {"quantity": "the formation energy at charge −1, in eV"}, {"quantity": "the Fermi level at which the ion at charge +1 would take two electrons and part into a neutral vacancy and a distant ion, from the conduction edge, in eV"}, {"quantity": "the energy of filling the same site's vacancy from ½Cl₂, from charge 0 to +1, with electrons at the conduction edge, in eV"}, {"quantity": "the energy of filling the same site's vacancy from ½Cl₂, from charge +2 to +1, with electrons at the conduction edge, in eV"}, {"quantity": "the barrier of the lowest hop found at charge +1 (Cl moves to another place), in eV"}]}